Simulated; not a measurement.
{"formula": "Ag3Ga8", "space_group": "Pm-3m", "property": "orbital make-up of the electronic states", "method": {"name": "r²SCAN, with Löwdin's projections of the states", "program": "our DFT code", "known_error": "In our tests on 61 crystals, our DFT code and VASP agreed within 0.05 eV on a centre and 1 point on a share nine times in ten, but another choice of orbitals often changes a share by 10 to 60% of itself, and typically moves a centre by 0.1 eV, or by 0.3 for an early metal's d and 0.7 for a metal's p."}, "notes": ["Our DFT code projects the states on free atoms' orbitals, made orthogonal by Löwdin's method, and our own script averages over energy, so counts and shares are approximate.", "A shell's centre is the mean energy of the middle 80% of its filled states, over all its element's atoms, and its marks are the means around their 10% and 90% points. Its count includes its share of the bonds, so a formally empty shell has one too.", "Energies are from the Fermi level, and states are counted down to −12 eV, or −17 for Ga 4s and Ga 4p. A shell may have gaps between its marks, so its centre is a mean and needn't be a level. Weight in a distant band can pull a mark far out, and the centre too.", "Densities of states are of both spins, and are converged to about 5%, except beside narrow peaks and in dips. Those at the Fermi level are averaged over about 0.1 eV, so beside a steep edge they take in its tail.", "The rest of the states lies in shells that aren't named, such as most elements' outer s, or in no orbital, as between the atoms. Most metals' empty p shells aren't projected on, so their neighbours' counts and shares take in part of that weight."], "structure": {"cell": {"a": 5.948}, "sites": [["Ag", "3c", 0, 0.5, 0.5], ["Ga", "8g", 0.224, 0.224, 0.224]], "relaxed_in": "r²SCAN", "starting_structure": "a calculated one from the Alexandria database"}, "values": {"filled_shells": {"Ag 4d": {"electrons_per_atom": 9.6, "centre_eV": -5.77, "lower_mark_eV": -6.8, "upper_mark_eV": -4.6}, "Ga 4s": {"electrons_per_atom": 1.2, "centre_eV": -6.21, "lower_mark_eV": -9.5, "upper_mark_eV": -1.6}, "Ga 4p": {"electrons_per_atom": 2.0, "centre_eV": -3.55, "lower_mark_eV": -8.1, "upper_mark_eV": -0.6}}, "states_at_the_fermi_level_per_eV_per_atom": 0.32, "mean_states_per_eV_per_atom_in_ranges_from_the_fermi_level": {"−1.5 to 0 eV": 0.37, "−0.3 to 0 eV": 0.27, "0 to 0.3 eV": 0.4, "0 to 1.5 eV": 0.31}, "shares_at_the_fermi_level_percent": {"Ga 4p": 74, "Ga 4s": 16, "Ag 4d": 5, "the rest": 5}, "states_at_the_fermi_level_per_eV_per_atom_of_its_element": {"Ag 4d": 0.064, "Ga 4s": 0.069, "Ga 4p": 0.32}}, "ground_state": {"method": "r²SCAN", "program": "our DFT code", "energy_above_hull_meV_per_atom": 90, "magnetic_order": "none"}, "notes_on_the_results": {"notes": ["Within 1.5 eV of the Fermi level the density of states, per eV and atom and averaged over about 0.1 eV, is highest (0.48) at −0.65 eV. It stays above half of that from −2.33 to +0.97 eV, which reaches beyond those 1.5 eV. Within 1.5 eV of the Fermi level it is lowest (0.24) at +1.00 eV."]}, "run_times": {"this_property": ["Our DFT code, r²SCAN single point with density of states (11 atoms, 6×6×6 k-mesh, 11×11×11 k-mesh for the density of states): 26 s on 4 vCPUs (AMD EPYC)."]}}